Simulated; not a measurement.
{"formula": "Pb2MnSnBr8", "space_group": "P2/m", "property": "orbital make-up of the electronic states", "method": {"name": "r²SCAN+U+rVV10 (U = 1.7 eV on Mn), with Löwdin's projections of the states", "program": "our DFT code", "known_error": "In our tests on eleven compounds of Cr to Ni, VASP's U, which acts on other orbitals than our DFT code's, gave the d states 1 to 9 points more of the valence edge, in one made the lowest empty state another band's, and moved the d states' centre up by up to 0.4 eV and the anion's p down by up to 0.6 in the five where those were compared, while another choice of orbitals often changes a share by 10 to 60% of itself."}, "notes": ["Our DFT code projects the states on free atoms' orbitals, made orthogonal by Löwdin's method, and our own script averages over energy, so counts and shares are approximate.", "A shell's centre is the mean energy of the middle 80% of its filled states, over all its element's atoms, and its marks are the means around their 10% and 90% points. Its count includes its share of the bonds, so a formally empty shell has one too.", "Energies are from the valence-band top, and states are counted down to −12 eV, or −17 for Pb 6s, Pb 6p, Sn 5s, Sn 5p and Br 4p. A shell may have gaps between its marks, so its centre is a mean and needn't be a level. Weight in a distant band can pull a mark far out, and the centre too.", "The U lowers the filled states of the shell that it acts on and raises the empty ones, so these figures depend on its size.", "The shares of the highest filled and the lowest empty state are means over any states that are degenerate with them. Those within 0.3 eV can differ, since a flatter band nearby can outweigh that state.", "The rest of the states lies in shells that aren't named, such as most elements' outer s, or in no orbital, as between the atoms. Most metals' empty p shells aren't projected on, so their neighbours' counts and shares take in part of that weight.", "These states are calculated without spin–orbit coupling, which would split Br 4p, Pb 6p and Sn 5p.", "The remaining notes are on the crystal's structure and ground state.", "In our tests on five chlorides and bromides, the gap in r²SCAN with a U was up to 1.5 eV too narrow.", "With spin–orbit coupling a gap in r²SCAN+U+rVV10 is usually too narrow, so it needn't be nearer the real one than the gap without.", "r²SCAN+U+rVV10 can choose the wrong magnetic order, or give one to a crystal that really has none."], "values": {"filled_shells": {"Pb 6s": {"electrons_per_atom": 2.0, "centre_eV": -7.07, "lower_mark_eV": -8.3, "upper_mark_eV": -1.3}, "Pb 6p": {"electrons_per_atom": 1.4, "centre_eV": null, "lower_mark_eV": null, "upper_mark_eV": -2.0}, "Mn 3d": {"electrons_per_atom": 5.2, "centre_eV": -3.85, "lower_mark_eV": -4.5, "upper_mark_eV": -1.7}, "Sn 5s": {"electrons_per_atom": 2.0, "centre_eV": -5.04, "lower_mark_eV": -7.4, "upper_mark_eV": -0.3}, "Sn 5p": {"electrons_per_atom": 1.4, "centre_eV": null, "lower_mark_eV": null, "upper_mark_eV": -2.2}, "Br 4p": {"electrons_per_atom": 5.4, "centre_eV": -2.34, "lower_mark_eV": -4.1, "upper_mark_eV": -1.1}}, "shares_within_0.3_eV_of_the_valence_band_top_percent": {"Br 4p": 68, "Sn 5s": 24, "Pb 6s": 4, "Pb 6p": 1, "Mn 3d": 1, "the rest": 1}, "shares_within_0.3_eV_of_the_conduction_band_bottom_percent": {"Pb 6p": 43, "Sn 5p": 26, "Br 4p": 10, "Mn 3d": 5, "the rest": 16}, "shares_of_the_highest_filled_state_percent": {"Br 4p": 69, "Sn 5s": 24, "Pb 6s": 5, "the rest": 1}, "shares_of_the_lowest_empty_state_percent": {"Pb 6p": 42, "Sn 5p": 32, "Br 4p": 10, "the rest": 15}}, "structure": {"cell": {"a": 6.593, "b": 8.618, "c": 6.978, "beta": 90.33}, "sites": [["Pb", "2i", 0, 0.2392, 0], ["Mn", "1g", 0.5, 0, 0.5], ["Sn", "1h", 0.5, 0.5, 0.5], ["Br", "2m", 0.2775, 0, 0.8265], ["Br", "2n", 0.2549, 0.5, 0.8504], ["Br", "4o", 0.2614, 0.2284, 0.3592]], "relaxed_in": "r²SCAN+U+rVV10 (U = 1.7 eV on Mn)", "starting_structure": "a calculated one from the Alexandria database"}, "ground_state": {"method": "r²SCAN+U+rVV10", "program": "our DFT code", "energy_above_hull_meV_per_atom": 56, "magnetic_order": "antiferromagnetic"}, "notes_on_the_results": {"notes": ["Part of Pb 6p lies far down, among the s bands, which pull its lower mark down to −14.6 eV, and can pull its centre too, which comes out at −4.50 eV, so neither is given as a value.", "Part of Sn 5p lies far down, among the s bands, which pull its lower mark down to −14.6 eV, and can pull its centre too, which comes out at −4.45 eV, so neither is given as a value."]}, "run_times": {"this_property": ["Our DFT code, r²SCAN+U+rVV10 single point with density of states (24 atoms, 36 k-points, 288-point k-mesh for the density of states, spin-polarised): 3.4 min on 16 vCPUs (Intel Xeon)."]}}